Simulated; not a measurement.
{"formula": "Fr4OsO4", "space_group": "I4/m", "property": "band gap", "method": {"name": "HSE06, without phonons or spin–orbit coupling", "program": "dft", "known_error": "In our one test on a magnet of a 4d or 5d metal HSE06's gap was about 2 eV wider than the measured one, and in 44 magnetic insulators of 3d metals it missed by 0.7 eV on average."}, "notes": ["Whether the gap is direct is judged in the zone of the magnetic cell, which is twice as large as the crystal's primitive cell and folds its bands.", "Spin–orbit coupling, which is left out, may change this gap.", "An atomic sphere holds only a third to three quarters of a 4d or 5d ion's spin.", "The remaining notes are on the crystal's structure and ground state.", "Nearly all the compounds of Fr from which the hull is built are copies of like elements' compounds, so a missing competing phase is likelier than usual.", "The magnetic orders were compared without spin–orbit coupling, which is strong on Os, and can change which is lowest.", "r²SCAN+rVV10 can choose the wrong magnetic order, or give one to a crystal that really has none."], "structure": {"cell": {"a": 8.749, "c": 6.001}, "sites": [["Fr", "8h", 0.2025, 0.3958, 0], ["Os", "2a", 0, 0, 0], ["O", "8h", 0.0673, 0.7936, 0]], "relaxed_in": "r²SCAN+rVV10", "starting_structure": "a guess, made by putting other elements into another crystal's structure, with its cell estimated from like compounds, by learned potentials and a fit to DFT's volumes"}, "values": {"band_gap_eV": 2.16, "gap_type": "indirect, but nearly direct", "least_direct_gap_eV": 2.17, "band_gap_with_spin_orbit_eV": null, "sizes_of_the_largest_moments_within_atomic_spheres_μB": {"Os": 0.86, "O": 0.13}}, "ground_state": {"method": "r²SCAN+rVV10", "program": "dft", "energy_above_hull_meV_per_atom": 0, "band_gap_eV": 0.98, "band_gap_with_spin_orbit_eV": 0.83, "magnetic_order": "antiferromagnetic"}, "notes_on_the_results": {"notes": ["HSE06 with spin–orbit coupling isn't set up here for magnets. The change that the coupling makes in r²SCAN+rVV10 would leave a gap of 2.01 eV, but what it does to this partly filled shell there needn't hold in HSE06."]}, "run_times": {"this_property": ["HSE06 single point with band energies (18 atoms, 12 k-points, bands at 4 k-points, spin-polarised): 28 s on 32 vCPUs (Intel Xeon)."]}}